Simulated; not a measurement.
{"formula": "Mn4Ni5Si3", "space_group": "Amm2", "property": "orbital make-up of the electronic states", "method": {"name": "r²SCAN, with Löwdin's projections of the states", "program": "our DFT code", "known_error": "In our tests on 61 crystals, our DFT code and VASP agreed within 0.05 eV on a centre and 1 point on a share nine times in ten, but another choice of orbitals often changes a share by 10 to 60% of itself, and typically moves a centre by 0.1 eV, or by 0.3 for an early metal's d and 0.7 for a metal's p."}, "notes": ["Our DFT code projects the states on free atoms' orbitals, made orthogonal by Löwdin's method, and our own script averages over energy, so counts and shares are approximate.", "A shell's centre is the mean energy of the middle 80% of its filled states, over all its element's atoms, and its marks are the means around their 10% and 90% points. Its count includes its share of the bonds, so a formally empty shell has one too.", "Energies are from the Fermi level, and states are counted down to −12 eV, or −17 for Si 3p. A shell may have gaps between its marks, so its centre is a mean and needn't be a level. Weight in a distant band can pull a mark far out, and the centre too.", "Densities of states are of both spins, and are converged to about 5%, except beside narrow peaks and in dips. Those at the Fermi level are averaged over about 0.1 eV, so beside a steep edge they take in its tail.", "The rest of the states lies in shells that aren't named, such as most elements' outer s, or in no orbital, as between the atoms. Most metals' empty p shells aren't projected on, so their neighbours' counts and shares take in part of that weight.", "The remaining notes are on the crystal's structure and ground state.", "r²SCAN can give a metal moments that are too large, or that the real one lacks, and can choose the wrong order.", "r²SCAN's large moments on Mn made several metals' volumes over 5% too large in our tests."], "caution": "The crystal's structure or ground state is in some doubt; see the notes after the results.", "structure": {"cell": {"a": 7.441, "b": 4.769, "c": 8.123}, "sites": [["Mn", "4c", 0.1799, 0, 0], ["Mn", "4c", 0.3111, 0, 0.3312], ["Ni", "2a", 0, 0, 0.4895], ["Ni", "4d", 0, 0.2456, 0.2476], ["Ni", "4e", 0.5, 0.2494, 0.0908], ["Si", "2b", 0.5, 0, 0.8503], ["Si", "4c", 0.2418, 0, 0.6565]], "relaxed_in": "r²SCAN", "starting_structure": "a calculated one from the Alexandria database"}, "values": {"filled_shells": {"Mn 3d": {"electrons_per_atom": 5.6, "centre_eV": -3.19, "lower_mark_eV": -4.9, "upper_mark_eV": -1.2}, "Ni 3d": {"electrons_per_atom": 8.9, "centre_eV": -2.45, "lower_mark_eV": -4.4, "upper_mark_eV": -1.0}, "Si 3p": {"electrons_per_atom": 3.3, "centre_eV": -4.81, "lower_mark_eV": -8.0, "upper_mark_eV": -1.2}}, "states_at_the_fermi_level_per_eV_per_atom": 0.48, "mean_states_per_eV_per_atom_in_ranges_from_the_fermi_level": {"−1.5 to 0 eV": 0.92, "−0.3 to 0 eV": 0.49, "0 to 0.3 eV": 0.49, "0 to 1.5 eV": 0.54}, "shares_at_the_fermi_level_percent": {"Ni 3d": 44, "Mn 3d": 28, "Si 3p": 14, "the rest": 14}, "states_at_the_fermi_level_per_eV_per_atom_of_its_element": {"Mn 3d": 0.4, "Ni 3d": 0.5, "Si 3p": 0.27}}, "ground_state": {"method": "r²SCAN", "program": "our DFT code", "energy_above_hull_meV_per_atom": 37, "magnetic_order": "antiferromagnetic"}, "notes_on_the_results": {"notes": ["Within 1.5 eV of the Fermi level the density of states, per eV and atom and averaged over about 0.1 eV, is highest (1.82) at −1.40 eV. Within 1.5 eV of the Fermi level it is lowest (0.32) at +0.70 eV.", "The remaining notes are on the crystal's structure and ground state.", "In its magnetic order, a distortion strains the crystal by up to 0.6% and shifts atoms by up to 0.03 Å, which is averaged out in the structure that is given."]}, "run_times": {"this_property": ["Our DFT code, r²SCAN single point with density of states (24 atoms, 200 k-points, 1,008-point k-mesh for the density of states, spin-polarised): 4.4 min on 16 vCPUs (AMD EPYC)."]}}